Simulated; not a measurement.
{"material": "amorphous La₀.₆Al₀.₄O₁.₅ on monolayer MoS₂", "family": "amorphous insulators on monolayer channels", "design": {"channel": "MoS2", "host": "La", "guest": "Al", "share": 0.4, "nitrogen": 0}, "what": "one periodic stack of amorphous La₀.₆Al₀.₄O₁.₅ and monolayer MoS₂, with two interfaces", "formula": "Al18La26Mo12H8O70S24", "method": "A stack is periodic, with one perfect trigonal prismatic sheet of 12 formula units between the two faces of a film of the insulator. The film was melted and quenched alone by the learned potential PET-MAD, with every mass set to 25 u, and four hydrogens on each face, which extra anions balance (two H₂O in an oxide). Restraints kept it within 21 Å, the anions apart, and each hydrogen on an anion near its face. That potential, with D3's dispersion, laid the sheet on the film and set the stack's height. Then r²SCAN+rVV10 relaxed its atoms for up to about eight steps at Γ, and r²SCAN at one other k-point lined up the sheet and the film's middle by the potentials at their atoms. The insulator's edges are medians over 6 cells of the glass alone, which PET-MAD quenched and r²SCAN relaxed. They are from PBE0 with 1/ε∞ of exact exchange, in one snapshot of PET-MAD's zero-point and 300 K vibrations. The sheet is cut from the 2H crystal, as r²SCAN+rVV10 relaxes that. Its edges are the free sheet's in HSE06, each moved as spin–orbit coupling moves r²SCAN's. The code is our DFT code, but for the crystal, the spin–orbit shifts and the glass's ε∞, which are VASP's.", "check_against_measurements": {"summary": "This method failed its check, against 20 barriers for holes by photoemission on MoS₂ and WS₂ of one or more layers. A change of insulator was 1.31 eV off (root mean square), where 0.5 was allowed and predicting no change gives 1.28. The values were 1.0 eV off, and the worst, one each of TiO₂ and ZnO, 2.5 eV. Three changes of channel on silica were 0.95 eV off, against 0.57. Six conduction edges by internal photoemission were from 0.4 eV too low to 1.4 eV too high. These figures are from before hydrogen was tethered to the anions in the melt. The channel's gap, which the barrier for electrons subtracts, is unchecked, as are the density, the permittivity and the bonds.", "properties": {}}, "caveats": ["The barriers rest on the dipoles of the film's faces, which the potential and the assumed amount of hydrogen set, and the standard errors leave that out. The potential feels no long-range field, and nothing keeps a film unpolarised. So a stack's barriers are for the film's middle, between faces whose own can differ by 2 eV. An insulator that is grown on a sheet may meet it quite differently, and its screening of the sheet's gap isn't included.", "A stack has a gap if r²SCAN gives it over 0.3 eV at its one k-point. The others are averaged in, and the mean is unsound if they are the majority.", "By our own rule, a cell is partly crystallised if its cations' strongest Bragg peak is over half a perfect crystal's. Glassy ones have 0.15 to 0.4 of it, and some lie between.", "The hybrid's gaps of these glasses can miss those of real films by about 2 eV either way. Silica's is 9.9 eV against a measured 8.9 (Afanas'ev and Stesmans, 2000).", "The quick quench leaves defects in some films, such as molecules of water, or silicon with under four anions."], "this_stack": {"electron_barrier_ev": 3.121, "hole_barrier_ev": 0.759, "r2scan_gap_at_one_k_point_ev": 1.484}, "mean_of_all_stacks": {"electron_barrier_ev": 3.421, "hole_barrier_ev": 0.458, "percent_with_a_gap": 100.0}, "partly_crystallised": false, "strongest_bragg_peak_of_the_cations": 0.303, "closest_pair_across_without_hydrogen": {"atoms": "S–O", "angstrom": 2.83}, "hydrogens_on_no_anion": 0, "oxygens_with_two_or_more_hydrogens": 1, "quench_ps": 14.7, "structure_from_learned_potential": {"lattice_angstrom": [[11.0, 0.0, 0.0], [-5.5, 9.526, 0.0], [0.0, 0.0, 25.582]], "sites_fractional": [["Mo", 0.1803, 0.6861, 0.0519], ["S", 0.8475, 0.3533, 0.9914], ["S", 0.8472, 0.3542, 0.1129], ["Mo", 0.3447, 0.0192, 0.0514], ["S", 0.014, 0.6867, 0.9912], ["S", 0.0154, 0.6877, 0.1122], ["Mo", 0.179, 0.1855, 0.0528], ["S", 0.8461, 0.8535, 0.9913], ["S", 0.8463, 0.8535, 0.1134], ["Mo", 0.3445, 0.5182, 0.0527], ["S", 0.013, 0.1864, 0.9916], ["S", 0.0127, 0.1869, 0.1137], ["Mo", 0.5125, 0.8533, 0.0521], ["S", 0.1793, 0.5187, 0.9915], ["S", 0.179, 0.5202, 0.1131], ["Mo", 0.5118, 0.3536, 0.0522], ["S", 0.1787, 0.0206, 0.991], ["S", 0.1794, 0.0188, 0.1128], ["Mo", 0.6805, 0.6875, 0.0524], ["S", 0.3433, 0.3515, 0.9922], ["S", 0.3458, 0.3527, 0.1136], ["Mo", 0.8464, 0.0199, 0.0523], ["S", 0.5121, 0.6854, 0.992], ["S", 0.5131, 0.6869, 0.1133], ["Mo", 0.6802, 0.1871, 0.0522], ["S", 0.3464, 0.8532, 0.9913], ["S", 0.3463, 0.8539, 0.1125], ["Mo", 0.8485, 0.52, 0.0523], ["S", 0.5143, 0.1886, 0.9913], ["S", 0.51, 0.1857, 0.1116], ["Mo", 0.0135, 0.8535, 0.052], ["S", 0.6826, 0.5213, 0.9928], ["S", 0.6804, 0.521, 0.1124], ["Mo", 0.0131, 0.3534, 0.0523], ["S", 0.6794, 0.0204, 0.9916], ["S", 0.6791, 0.0187, 0.1126], ["O", 0.0676, 0.2287, 0.449], ["O", 0.37, 0.4098, 0.2616], ["La", 0.5748, 0.0177, 0.8479], ["O", 0.4134, 0.6563, 0.7003], ["O", 0.6916, 0.583, 0.2983], ["O", 0.7412, 0.0569, 0.4931], ["La", 0.6332, 0.9746, 0.5965], ["O", 0.6874, 0.6098, 0.7167], ["O", 0.4088, 0.97, 0.2457], ["La", 0.7711, 0.8101, 0.258], ["O", 0.1965, 0.9387, 0.3221], ["O", 0.5359, 0.8474, 0.7898], ["La", 0.1337, 0.9094, 0.7327], ["O", 0.7344, 0.9552, 0.8746], ["O", 0.6768, 0.0315, 0.6839], ["La", 0.3727, 0.427, 0.7227], ["O", 0.6699, 0.1867, 0.2063], ["O", 0.6679, 0.3786, 0.3801], ["O", 0.2841, 0.0707, 0.6501], ["O", 0.8742, 0.2086, 0.597], ["La", 0.8641, 0.4105, 0.7648], ["La", 0.3659, 0.0463, 0.5613], ["O", 0.2986, 0.4958, 0.4728], ["O", 0.0652, 0.754, 0.4567], ["Al", 0.0412, 0.8768, 0.4931], ["O", 0.3094, 0.7062, 0.3992], ["La", 0.646, 0.8188, 0.7195], ["O", 0.9571, 0.5344, 0.3918], ["O", 0.4386, 0.4191, 0.3716], ["Al", 0.7962, 0.6496, 0.7743], ["Al", 0.378, 0.4926, 0.321], ["O", 0.493, 0.9535, 0.3545], ["Al", 0.6761, 0.4998, 0.6654], ["O", 0.8999, 0.1981, 0.7783], ["La", 0.8832, 0.0507, 0.3955], ["La", 0.3342, 0.2821, 0.4703], ["O", 0.1824, 0.2733, 0.6735], ["Al", 0.4065, 0.4261, 0.5892], ["La", 0.1129, 0.2236, 0.2663], ["Al", 0.4902, 0.2927, 0.3617], ["La", 0.6831, 0.6366, 0.3836], ["O", 0.5036, 0.5049, 0.5314], ["O", 0.5416, 0.7701, 0.5206], ["O", 0.4142, 0.2467, 0.7463], ["Al", 0.403, 0.5948, 0.5233], ["O", 0.7469, 0.8369, 0.6195], ["Al", 0.442, 0.3077, 0.2438], ["O", 0.2056, 0.0296, 0.4903], ["O", 0.0976, 0.4822, 0.7302], ["O", 0.8189, 0.2373, 0.3746], ["La", 0.5166, 0.1335, 0.6989], ["O", 0.3968, 0.0823, 0.8717], ["La", 0.5046, 0.3103, 0.8273], ["O", 0.9922, 0.8049, 0.6582], ["O", 0.7828, 0.008, 0.2971], ["O", 0.025, 0.0534, 0.6087], ["O", 0.6263, 0.199, 0.7897], ["La", 0.9762, 0.1416, 0.5291], ["O", 0.9826, 0.7851, 0.5525], ["O", 0.281, 0.1499, 0.232], ["Al", 0.0437, 0.9501, 0.3201], ["O", 0.6071, 0.3786, 0.2171], ["O", 0.5829, 0.1577, 0.6061], ["O", 0.921, 0.9783, 0.7112], ["O", 0.773, 0.5724, 0.6068], ["La", 0.285, 0.9076, 0.4099], ["O", 0.1349, 0.0268, 0.8167], ["O", 0.4629, 0.2103, 0.3007], ["O", 0.7684, 0.7819, 0.8006], ["O", 0.2973, 0.848, 0.7261], ["O", 0.8647, 0.6547, 0.223], ["O", 0.9081, 0.9211, 0.4826], ["La", 0.573, 0.6985, 0.8614], ["O", 0.62, 0.8369, 0.415], ["La", 0.7334, 0.7064, 0.5357], ["O", 0.196, 0.4225, 0.3289], ["O", 0.4148, 0.1674, 0.4101], ["O", 0.412, 0.5401, 0.802], ["La", 0.6571, 0.1137, 0.2973], ["O", 0.4966, 0.6755, 0.327], ["Al", 0.1991, 0.1604, 0.6299], ["O", 0.8827, 0.8405, 0.3512], ["La", 0.2897, 0.6701, 0.7792], ["O", 0.9681, 0.6831, 0.7631], ["O", 0.3895, 0.8628, 0.5997], ["O", 0.5006, 0.4277, 0.6436], ["Al", 0.915, 0.9088, 0.6473], ["O", 0.3803, 0.7619, 0.8716], ["O", 0.2787, 0.2538, 0.5709], ["Al", 0.317, 0.0451, 0.2746], ["O", 0.7278, 0.3766, 0.686], ["La", 0.1368, 0.4659, 0.4099], ["Al", 0.5842, 0.9018, 0.4734], ["O", 0.0875, 0.1199, 0.343], ["La", 0.2485, 0.66, 0.6438], ["O", 0.9985, 0.9664, 0.2554], ["O", 0.7279, 0.4912, 0.8091], ["O", 0.0195, 0.5688, 0.6102], ["O", 0.8146, 0.3972, 0.2879], ["La", 0.645, 0.2165, 0.4545], ["Al", 0.7505, 0.4965, 0.2561], ["O", 0.5157, 0.251, 0.512], ["Al", 0.4756, 0.7895, 0.3698], ["O", 0.7743, 0.6089, 0.4605], ["La", 0.7955, 0.3638, 0.5816], ["O", 0.4679, 0.9684, 0.4758], ["Al", 0.9179, 0.5799, 0.4542], ["O", 0.868, 0.4253, 0.4924], ["Al", 0.8284, 0.3987, 0.3555], ["Al", 0.9603, 0.6868, 0.6083], ["La", 0.9485, 0.2062, 0.689], ["O", 0.3321, 0.5397, 0.5872], ["La", 0.9184, 0.0281, 0.8217], ["O", 0.5138, 0.4736, 0.8924], ["H", 0.5951, 0.1127, 0.1865], ["H", 0.6466, 0.2661, 0.2065], ["H", 0.3632, 0.8693, 0.2459], ["H", 0.9295, 0.6686, 0.1953], ["H", 0.3278, 0.7423, 0.9036], ["H", 0.2086, 0.0332, 0.8396], ["H", 0.5597, 0.4691, 0.9238], ["H", 0.3569, 0.0652, 0.9063]]}, "structure_after_r2scan": {"lattice_angstrom": [[11.0, 0.0, 0.0], [-5.5, 9.526, 0.0], [0.0, 0.0, 25.582]], "sites_fractional": [["Mo", 0.2063, 0.7039, 0.0519], ["S", 0.8731, 0.3707, 0.9916], ["S", 0.8714, 0.3692, 0.114], ["Mo", 0.3712, 0.0368, 0.0509], ["S", 0.0389, 0.7028, 0.9911], ["S", 0.041, 0.7046, 0.1134], ["Mo", 0.2054, 0.2031, 0.0526], ["S", 0.8723, 0.8704, 0.9905], ["S", 0.8716, 0.8696, 0.1133], ["Mo", 0.3716, 0.5357, 0.0521], ["S", 0.0391, 0.204, 0.9914], ["S", 0.0384, 0.2025, 0.1138], ["Mo", 0.5397, 0.8712, 0.0515], ["S", 0.2048, 0.5357, 0.9912], ["S", 0.2061, 0.5374, 0.1133], ["Mo", 0.538, 0.3711, 0.0512], ["S", 0.2036, 0.0368, 0.9907], ["S", 0.2053, 0.0352, 0.1128], ["Mo", 0.7062, 0.7039, 0.0517], ["S", 0.3699, 0.3686, 0.9908], ["S", 0.3726, 0.3699, 0.1135], ["Mo", 0.8718, 0.0363, 0.0518], ["S", 0.5384, 0.703, 0.991], ["S", 0.5394, 0.7042, 0.1129], ["Mo", 0.7055, 0.2036, 0.0522], ["S", 0.3725, 0.8706, 0.9904], ["S", 0.3733, 0.8718, 0.1124], ["Mo", 0.8735, 0.5371, 0.0531], ["S", 0.5403, 0.2051, 0.9903], ["S", 0.5358, 0.2037, 0.1109], ["Mo", 0.0385, 0.8696, 0.052], ["S", 0.7095, 0.5377, 0.9923], ["S", 0.7041, 0.5366, 0.1127], ["Mo", 0.0387, 0.3701, 0.0527], ["S", 0.7063, 0.0384, 0.9907], ["S", 0.7058, 0.036, 0.1127], ["O", 0.0582, 0.219, 0.4488], ["O", 0.3612, 0.3959, 0.2608], ["La", 0.5401, 0.0151, 0.8372], ["O", 0.4007, 0.6609, 0.6991], ["O", 0.6822, 0.5715, 0.2972], ["O", 0.7353, 0.0448, 0.4863], ["La", 0.6081, 0.9574, 0.5993], ["O", 0.6933, 0.6093, 0.72], ["O", 0.4027, 0.9542, 0.2456], ["La", 0.7637, 0.8001, 0.261], ["O", 0.1925, 0.9232, 0.3221], ["O", 0.5294, 0.8344, 0.7889], ["La", 0.1299, 0.9247, 0.7364], ["O", 0.7109, 0.9702, 0.8718], ["O", 0.6648, 0.0192, 0.6848], ["La", 0.3462, 0.4229, 0.7227], ["O", 0.6458, 0.1615, 0.2049], ["O", 0.661, 0.3685, 0.3796], ["O", 0.2672, 0.0664, 0.6538], ["O", 0.8471, 0.1957, 0.5932], ["La", 0.8619, 0.4159, 0.762], ["La", 0.3486, 0.0332, 0.5642], ["O", 0.296, 0.4843, 0.4702], ["O", 0.0582, 0.7424, 0.4587], ["Al", 0.0336, 0.8674, 0.4936], ["O", 0.3014, 0.6952, 0.3978], ["La", 0.6377, 0.8046, 0.7185], ["O", 0.9507, 0.5284, 0.3916], ["O", 0.4305, 0.4068, 0.3702], ["Al", 0.8033, 0.6583, 0.7781], ["Al", 0.3695, 0.4805, 0.32], ["O", 0.4937, 0.9441, 0.3542], ["Al", 0.6686, 0.4987, 0.6674], ["O", 0.898, 0.2141, 0.7721], ["La", 0.8771, 0.0385, 0.3972], ["La", 0.3263, 0.2685, 0.4702], ["O", 0.1663, 0.2771, 0.6677], ["Al", 0.4035, 0.4153, 0.5887], ["La", 0.1046, 0.2065, 0.2687], ["Al", 0.4831, 0.2812, 0.3617], ["La", 0.6724, 0.6225, 0.3847], ["O", 0.5002, 0.494, 0.5308], ["O", 0.5332, 0.7592, 0.5213], ["O", 0.4017, 0.2568, 0.747], ["Al", 0.3987, 0.5815, 0.521], ["O", 0.7392, 0.8311, 0.6199], ["Al", 0.4353, 0.2955, 0.2439], ["O", 0.1988, 0.0189, 0.4894], ["O", 0.1024, 0.5023, 0.7242], ["O", 0.8166, 0.2314, 0.3735], ["La", 0.503, 0.1352, 0.7015], ["O", 0.3922, 0.1085, 0.8718], ["La", 0.5067, 0.3358, 0.8255], ["O", 0.986, 0.7996, 0.6598], ["O", 0.7898, 0.0097, 0.2944], ["O", 0.0129, 0.049, 0.6086], ["O", 0.6218, 0.213, 0.7877], ["La", 0.9597, 0.1335, 0.5288], ["O", 0.9769, 0.7836, 0.5544], ["O", 0.2791, 0.1354, 0.2302], ["Al", 0.0386, 0.9333, 0.3215], ["O", 0.5998, 0.3687, 0.2158], ["O", 0.5614, 0.1422, 0.6085], ["O", 0.912, 0.9757, 0.7109], ["O", 0.7614, 0.5706, 0.6077], ["La", 0.2776, 0.8946, 0.412], ["O", 0.1157, 0.0456, 0.8177], ["O", 0.4568, 0.1992, 0.3005], ["O", 0.7651, 0.7847, 0.8034], ["O", 0.3274, 0.9116, 0.7508], ["O", 0.8546, 0.6393, 0.2178], ["O", 0.9017, 0.913, 0.4819], ["La", 0.5619, 0.7084, 0.86], ["O", 0.6085, 0.8161, 0.4149], ["La", 0.7278, 0.7031, 0.5362], ["O", 0.1868, 0.4073, 0.3284], ["O", 0.4088, 0.156, 0.4101], ["O", 0.4071, 0.5306, 0.8037], ["La", 0.6574, 0.1086, 0.2995], ["O", 0.4877, 0.6641, 0.3248], ["Al", 0.1869, 0.1571, 0.6295], ["O", 0.8739, 0.8268, 0.351], ["La", 0.2813, 0.6845, 0.7752], ["O", 0.977, 0.6961, 0.7664], ["O", 0.3622, 0.8446, 0.6029], ["O", 0.4925, 0.4276, 0.6461], ["Al", 0.9079, 0.9019, 0.6474], ["O", 0.3574, 0.7592, 0.8696], ["O", 0.276, 0.2421, 0.5707], ["Al", 0.3122, 0.0321, 0.2748], ["O", 0.7202, 0.3736, 0.6842], ["La", 0.1271, 0.4537, 0.4101], ["Al", 0.5755, 0.8874, 0.4724], ["O", 0.0851, 0.1026, 0.3447], ["La", 0.2223, 0.6218, 0.6372], ["O", 0.9951, 0.9465, 0.2562], ["O", 0.7399, 0.5019, 0.8137], ["O", 0.999, 0.5544, 0.6079], ["O", 0.8079, 0.3903, 0.2875], ["La", 0.6365, 0.2014, 0.4537], ["Al", 0.7427, 0.487, 0.2553], ["O", 0.5159, 0.2404, 0.5141], ["Al", 0.4679, 0.7763, 0.369], ["O", 0.7686, 0.6018, 0.4609], ["La", 0.7637, 0.3513, 0.5791], ["O", 0.4589, 0.9528, 0.4762], ["Al", 0.9095, 0.569, 0.4546], ["O", 0.8578, 0.4121, 0.491], ["Al", 0.8231, 0.3923, 0.3554], ["Al", 0.9495, 0.68, 0.6094], ["La", 0.9239, 0.1922, 0.6826], ["O", 0.3221, 0.522, 0.5838], ["La", 0.8966, 0.0352, 0.8169], ["O", 0.5473, 0.5006, 0.8979], ["H", 0.5517, 0.0827, 0.1998], ["H", 0.633, 0.247, 0.2062], ["H", 0.3669, 0.8592, 0.2572], ["H", 0.9553, 0.6873, 0.2162], ["H", 0.2991, 0.7458, 0.8996], ["H", 0.1956, 0.0602, 0.8385], ["H", 0.6358, 0.512, 0.9096], ["H", 0.3506, 0.091, 0.906]]}, "definitions": "The barrier for holes is the channel's valence edge less the insulator's, and that for electrons is the insulator's conduction edge less the channel's. By our own rule, the glass's valence edge passes over one filled level for every 20 anions, which in oxides usually puts it 0.2 to 0.7 eV under the highest, and with nitrogen can put it further. Its conduction edge passes over up to as many empty levels that are spread over fewer than ten atoms.", "run_times": ["r²SCAN and HSE06 on the channel in our DFT code, 2 runs (3 to 12 atoms): 8 to 30 s each on 16 vCPUs (AMD EPYC, Intel Xeon).", "melt, quench and vibrations of the glass with PET-MAD, 6 runs (100 atoms): 806 to 864 s each on 4 vCPUs (Intel Xeon).", "r²SCAN relaxation of the glass in our DFT code, 6 runs (100 atoms): 93 to 363 s each on 16 vCPUs (AMD EPYC, Intel Xeon).", "levels of the glass in our DFT code, once with HSE06 and twice with dielectric-dependent PBE0, 6 runs (100 atoms): 216 to 385 s each on 16 vCPUs (AMD EPYC).", "melt and quench of the film with PET-MAD, 16 runs (122 atoms): 1,519 to 2,433 s each on 4 vCPUs (AMD EPYC).", "relaxation of the sheet on the film with PET-MAD and D3, 16 runs (158 atoms): 473 to 673 s each on 4 vCPUs (AMD EPYC).", "r²SCAN+rVV10 relaxation of the stack in our DFT code, 16 runs (158 atoms): 81 to 330 s each on 16 vCPUs (AMD EPYC, Intel Xeon)."]}